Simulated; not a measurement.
{"formula": "ScMgAg3", "space_group": "Cmcm", "property": "Bader charges", "method": {"name": "r²SCAN, with Bader's analysis of the density", "program": "our DFT code", "known_error": "In our tests on over 100 crystals, our DFT code's and VASP's mean charges of an element differed by 0.01 e in the median, and by about 0.3 e at most, in perchlorates, where our DFT code's match a calculation with all the electrons."}, "notes": ["Sites are numbered by element in the order of the structure's list, and are given only where an element's atoms differ by 0.05 e or more.", "A Bader charge is not an oxidation state: in a salt it's usually smaller, and in an alloy it also counts how the atoms share the space.", "Our own script averages the atoms' charges, and gives any maximum of the density on a bond between two like atoms of a non-metal or metalloid to those atoms.", "Electrons between the atoms, as in an electride, count as an atom's unless the density has a maximum there."], "values": {"mean_charges_e": {"Sc": 1.55, "Mg": 1.55, "Ag": -1.03}, "charges_of_unlike_sites_e": {"Ag1": -0.79, "Ag2": -1.5, "Ag3": -0.8}, "mean_basin_volumes_Å3": {"Sc": 11.7, "Mg": 6.3, "Ag": 24.7}}, "structure": {"cell": {"a": 4.898, "b": 15.392, "c": 4.883}, "sites": [["Sc", "4c", 0, 0.1466, 0.25], ["Mg", "4c", 0, 0.3557, 0.25], ["Ag", "4c", 0, 0.5485, 0.25], ["Ag", "4c", 0, 0.7491, 0.25], ["Ag", "4c", 0, 0.9515, 0.25]], "relaxed_in": "r²SCAN", "starting_structure": "a calculated one from the Alexandria database"}, "ground_state": {"method": "r²SCAN", "program": "our DFT code", "energy_above_hull_meV_per_atom": 36, "magnetic_order": "none"}, "run_times": {"this_property": ["Our DFT code, r²SCAN single point with Bader charges (10 atoms, 480 k-points): 36 s on 4 vCPUs (AMD EPYC)."]}}